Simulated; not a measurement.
{"formula": "Y4Pd5Pt", "space_group": "C2/m", "property": "relaxed structure and formation energy", "method": {"name": "r²SCAN", "program": "dft", "known_error": "On alloys and other crystals with few anions or none in our tests, it missed measured formation enthalpies by 0.05 eV per atom and volumes by 1.5% on average. Its competing phases and elements may have used any of our builds. Put on one zero, their energies agreed within 0.13 meV per atom in nine of ten, but about one magnetic run in fifty ended in another state."}, "notes": ["A learned potential took the relaxation's first steps, and DFT finished it. No distortion of lower symmetry was looked for, except any that an order of spins or orbitals brings, so the crystal may be unstable against one.", "The values with spin–orbit coupling rest on a further run, with no atom moved. All the others leave it out.", "The hull is built from a list of measured and predicted phases of these elements, in the same method. Most of those were relaxed by a learned potential and then loosely by DFT, which in a few left the potential's cell as it was.", "In our tests the cohesive energies of 22 transition metals missed by 0.4 eV per atom on average, and a compound carries its elements' errors in proportion.", "The states at the Fermi level are averaged over about 0.1 eV.", "A label such as Y1 counts that element's sites, in the structure's order.", "The formation energy is relative to hcp Y (ferromagnetic in r²SCAN, unlike the real metal; the moments lower that metal by about 40 meV per Y atom), fcc Pd (ferromagnetic in r²SCAN, unlike the real metal; the moments lower that metal by about 10 meV per Pd atom) and fcc Pt.", "Our list of phases has no other structure of this formula, so none was compared."], "values": {"formation_energy_eV_per_atom": -0.961, "energy_above_hull_meV_per_atom": 53, "cohesive_energy_eV_per_atom": 5.23, "band_gap_eV": 0.0, "states_at_fermi_level_per_eV_per_atom": 0.45, "unenhanced_sommerfeld_coefficient_mJ_per_K2_per_mol_of_atoms": 1.06, "density_g_per_cm3": 8.83, "volume_Å3_per_atom": 20.37, "magnetic_order": "none", "formation_energy_with_spin_orbit_eV_per_atom": -0.951, "band_gap_with_spin_orbit_eV": 0.0, "states_at_fermi_level_with_spin_orbit_per_eV_per_atom": 0.46, "dimensions_of_bonding": 3, "is_polar": false, "nearest_neighbours_Å": {"Y–Pd": 2.76, "Pd–Pd": 2.82, "Pd–Pt": 2.82}, "neighbours": {"Y1": "7 Pd at 2.82 to 3.11 Å, 1 Pt at 3.09 Å and 7 Y at 3.70 to 3.84 Å", "Y2": "8 Pd at 2.76 to 3.17 Å, 2 Pt at 3.14 Å and 5 Y (2 at 3.70, 2 at 3.78 and 1 at 3.84 Å)", "Pd1": "4 Pd at 2.82 Å, 2 Pt at 2.82 Å and 6 Y (2 at 3.11 and 4 at 3.17 Å)", "Pd2": "2 Pd at 2.84 Å and 7 Y at 2.95 to 3.06 Å", "Pd3": "5 Y at 2.76 to 2.91 Å, 2 Pd at 2.82 Å and 2 Pt at 2.85 Å", "Pt": "6 Pd (2 at 2.82 and 4 at 2.85 Å) and 6 Y (2 at 3.09 and 4 at 3.14 Å)"}, "lowest_mixture_of_other_formulas": [{"formula": "Y3Pd5", "space_group": "Cmcm", "share_of_atoms": 0.8, "formation_energy_eV_per_atom": -0.93, "structure_is_from": "Alexandria"}, {"formula": "YPt", "space_group": "Pnma", "share_of_atoms": 0.2, "formation_energy_eV_per_atom": -1.351, "structure_is_from": "the Materials Project"}], "energy_above_that_mixture_meV_per_atom": 53}, "structure": {"cell": {"a": 16.404, "b": 4.458, "c": 5.639, "beta": 98.89}, "sites": [["Y", "4i", 0.1704, 0, 0.8243], ["Y", "4i", 0.3932, 0, 0.6948], ["Pd", "2a", 0, 0, 0], ["Pd", "4i", 0.2345, 0, 0.3436], ["Pd", "4i", 0.4362, 0, 0.2155], ["Pt", "2c", 0, 0, 0.5]], "relaxed_in": "r²SCAN", "before_relaxation": {"source": "a calculated one from the Alexandria database", "space_group": "C2/m", "cell": {"a": 16.502, "b": 4.493, "c": 5.68, "beta": 99.4}, "sites": [["Y", "4i", 0.1707, 0, 0.8227], ["Y", "4i", 0.3927, 0, 0.6981], ["Pd", "2a", 0, 0, 0], ["Pd", "4i", 0.2339, 0, 0.3422], ["Pd", "4i", 0.436, 0, 0.2194], ["Pt", "2c", 0, 0, 0.5]]}}, "notes_on_the_results": {"notes": ["No lower state came from starting with parallel spins."]}, "run_times": {"relaxation_and_ground_state": ["The learned potential PET-MAD, first guess at the structure, which DFT may not use (10 atoms): 22 s on 4 vCPUs (Intel Xeon).", "r²SCAN single point, 2 runs (10 atoms): 9 s (196 k-points, light settings) and 16 s (48 k-points, spin-polarised) on 4 vCPUs (AMD EPYC).", "r²SCAN single point, 3 runs (10 atoms): from 7 s to 12 s (both of those: 196 k-points, spin-polarised, light settings) on 16 vCPUs (AMD EPYC), summing to 30 s.", "r²SCAN relaxation, 2 runs (10 atoms): 11 s (196 k-points, 5 steps) and 25 s (540 k-points, 4 steps) on 16 vCPUs (AMD EPYC).", "r²SCAN single point with band energies (10 atoms, 240 k-points, bands at 325 k-points): 14 s on 16 vCPUs (AMD EPYC).", "r²SCAN single point with density of states (10 atoms, 100 k-points, 800-point k-mesh for the density of states): 11 s on 16 vCPUs (AMD EPYC).", "r²SCAN+SOC single point with density of states (10 atoms, 100 k-points, 800-point k-mesh for the density of states): 38 s on 16 vCPUs (AMD EPYC).", "Together these used 38 vCPU-minutes."]}}